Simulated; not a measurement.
{"film": "organosilicate glass (SiCOH) with CH₂ as a quarter of its bridges", "guest": "Y", "charge": "+1", "method": "Plane-wave PAW DFT in our DFT code, at Γ, in fixed periodic cells with one added atom of the guest. Many starts were proposed by a learned potential, and r²SCAN found every structure here, with a cutoff of 330 eV, coarse grids and a held total spin. Energies are single points at those structures, with a free spin and the program's search for lower electronic states, in r²SCAN, r²SCAN+rVV10 and PBEsol at 570 eV, and in HSE06 and DD-PBE0 at 510 eV. (The cutoffs are smooth, and the program's warnings quote their upper ends, 10% higher.) Another method may prefer another site, spin or path than r²SCAN's. DD-PBE0 is PBE0 with 1/ε∞ of exact exchange, here 0.44. A full shell with a wide gap was tested for a magnetic state only in r²SCAN. There is no spin–orbit coupling, and no thermal or zero-point term. A cell's highest filled and lowest empty Kohn–Sham levels are given where they lie at the guest, shifted for its images, which can put them outside the gap.", "cells": "The film is modelled by 5 periodic cells, with no surface, which were chosen from 12 for a low energy and a wide gap. Each was built from chosen groups, with no dangling bond, by Wooten, Winer and Weaire's bond switching on our own rough springs, at a chosen 1.75 g/cm³, so its chemistry is assumed, and a deposited film has more defects. The learned potential PET-MAD-S 1.6 then relaxed each, with or without a brief anneal, and kept whichever of 50 or more local disturbances lowered it, and r²SCAN+rVV10 relaxed it to zero stress. This record uses 3 of them.", "check_against_measurements": "This film and charge haven't been checked. In the method's main check, which it missed, singly charged ions' barriers in SiO₂ and As₂Se₃ were about a quarter too low. Six looser comparisons were from 56% too low to 31% too high, and four disputed or doubtful measurements were missed by factors of 2 to 9.", "known_errors": "Cells' barriers scatter by a median 21% of their mean. A missed chain leaves a barrier too high, and a missed site too low. Searched twice as hard from another seed, 11 barriers under 2.8 eV moved by a mean of 7% (37% at worst). Higher ones are usually too high: 11 moved by a mean of 12% (39% at worst), mostly downwards. The RPA, at r²SCAN's structures, differed from 113 full shells' barriers by a mean of 4%, and VASP's r²SCAN from 14 barriers by 1%. In cells four times as large, 9 barriers at charge +1 moved by a mean of 1.4%, and 3 other saddles weren't found again. Real films have rarer and deeper traps, and other defects, than a few small cells do.", "film_alone": {"atoms_in_a_cell": {"Si": 32, "C": 16, "O": 48, "H": 32}, "density_g_per_cm3": 1.85, "r²SCAN_permittivity_at_Γ_as_a_median_of_three_cells": {"static": 3.51, "optical": 2.25}, "gap_at_Γ_eV": {"r²SCAN": 5.6, "r²SCAN+rVV10": 5.43, "PBEsol": 5.04, "HSE06": 6.34, "DD-PBE0": 8.67}}, "definitions": "A cell's barrier is the highest top on the lowest chain of hops found that takes the guest from its lowest site to a site at least 10 Å away, and counts from the lowest site. The search, in r²SCAN, pulled the guest from the low sites in many directions, ran elastic bands between some of them, converged the saddles that mattered, and relaxed to both sides of each. The other methods were run only at the first site and r²SCAN's one or two highest tops, so they can miss their own highest. It's that atom's own barrier, with no field and no other defect. The charge is the whole cell's, and the barrier has no correction for its images. The film's strain energy is that of its atoms as they stand, with the guest taken away, over the untouched film. Its lasting change compares the last site with the first, each emptied and relaxed. Two of the film's atoms count as bonded up to 0.33 Å over their covalent radii's sum, unless both are Si, Ge, B or P and they share two or more N, O or C neighbours. A bond is listed as broken or made only if their distance also changes by over 0.5 Å, and a metal's contacts with metals, Si or Ge aren't listed.", "this_charge's_mean_energy_over_the_stablest_at_mid-gap_eV": {"r²SCAN": 0.0, "HSE06": 0.0}, "mean_barrier_eV": {"r²SCAN": 3.26, "r²SCAN+rVV10": 3.24, "PBEsol": 2.93, "HSE06": 3.32, "DD-PBE0": 3.58}, "methods_spread_percent_of_r²SCAN's": 20, "methods_agree_on_the_cells'_order": true, "rates": {"about": "log₁₀ of the rate a second of such a move, from each method's mean barrier, with an assumed prefactor of 10¹³ a second, no field, and the film and the charge unchanged. An error of 0.2 eV is 1.5 powers of ten at 400 °C.", "100 °C": {"r²SCAN": -31.0, "r²SCAN+rVV10": -30.8, "PBEsol": -26.6, "HSE06": -31.8, "DD-PBE0": -35.4, "r²SCAN's_slowest_and_fastest_cells": [-40.4, -25.2]}, "400 °C": {"r²SCAN": -11.4, "r²SCAN+rVV10": -11.3, "PBEsol": -8.9, "HSE06": -11.9, "DD-PBE0": -13.8, "r²SCAN's_slowest_and_fastest_cells": [-16.6, -8.2]}}, "by_cell": {"cell 1": {"search": "6 paths that a learned potential proposed, 435 pulls (42 of them drawing together atoms of the film that had lost a bond) and 14 bands met 163 sites and 37 converged saddles, in 17,545 force calls, of which the last 7,363 gained little or nothing.", "barrier_eV": {"r²SCAN": 2.99, "r²SCAN+rVV10": 3.01, "PBEsol": 2.64, "HSE06": 2.99, "DD-PBE0": 3.37}, "r²SCAN": {"lowest_site": {"film's_bonds_changed": {"broken": {"C–H": 1}}, "neighbours_Å": "H 1.97, O 2.30, O 2.30, O 2.36, O 2.42, C 2.48", "guest's_Bader_charge_e": 2.12, "cell's_moment_μB": 0, "highest_filled_level": {"over_the_film's_valence_edge_eV": 0.59, "share_on_the_guest": 0.1}, "lowest_empty_level": {"over_the_film's_valence_edge_eV": 4.59, "share_on_the_guest": 0.36}, "film's_strain_energy_eV": 5.95, "atoms_within_3.6_Å_of_the_guest_xyz": "H -0.65 1.84 -0.25; O -0.09 -0.23 -2.28; O 0.00 -0.97 2.09; O 1.90 0.92 1.04; O -2.10 -0.92 0.79; C 2.10 -1.00 -0.86; Si -1.63 -0.85 2.40; Si 1.37 -1.13 -2.47; H 2.30 -1.97 -0.40; Si 3.07 0.28 -0.05; Si 1.70 2.46 1.60; O 0.33 2.37 2.44; Si -1.16 0.52 -3.29"}, "highest_top": {"distance_from_the_lowest_site_Å": 7.6, "film's_bonds_changed_since_then": {"broken": {"Si–O": 2}, "made": {"Si–Si": 1, "C–H": 1}}, "neighbours_Å": "O 1.82, O 2.41, O 2.41, O 2.75, H 2.78", "guest's_Bader_charge_e": 2.07, "cell's_moment_μB": 0, "highest_filled_level": {"over_the_film's_valence_edge_eV": -0.06, "share_on_the_guest": 0.15}, "lowest_empty_level": {"over_the_film's_valence_edge_eV": 3.85, "share_on_the_guest": 0.49}, "film's_strain_energy_eV": 9.27, "atoms_within_3.6_Å_of_the_guest_xyz": "O -0.41 0.59 -1.68; O 2.03 0.34 1.26; O -1.98 -0.60 1.23; O 0.11 -0.43 2.71; H 1.84 -1.63 -1.29; H -2.40 0.70 -1.50; H 2.59 -0.06 -1.63; C 2.75 -1.02 -1.12; Si 1.49 0.44 2.84; Si -1.47 -0.87 2.83; Si 3.16 -0.77 0.69; H 1.36 3.15 -0.74; Si -3.46 -0.18 0.55; C -3.28 0.95 -0.89; O 0.42 3.34 1.26"}, "hops": [{"top_eV": 1.16, "neighbours_at_the_top_Å": "H 1.92, O 2.29, O 2.40, O 2.42, O 2.42, C 2.42", "next_site_eV": 0.16, "neighbours_there_Å": "H 1.96, O 2.32, O 2.32, O 2.39, C 2.44, O 2.59", "guest_moves_Å": 0.4, "film's_largest_move_Å": 3.9}, {"top_eV": 2.47, "neighbours_at_the_top_Å": "H 2.12, O 2.28, O 2.33, O 2.34, O 2.48", "next_site_eV": 0.82, "neighbours_there_Å": "O 2.02, O 2.38, O 2.38, O 2.40, Si 2.82", "guest_moves_Å": 0.4, "film's_largest_move_Å": 4.1}, {"top_eV": 2.58, "neighbours_at_the_top_Å": "O 1.90, O 2.40, O 2.45, O 2.47, O 2.55, O 3.13", "next_site_eV": 0.86, "neighbours_there_Å": "O 1.96, O 2.41, O 2.43, O 2.50, Si 2.97, O 3.07, O 3.15", "guest_moves_Å": 0.3, "film's_largest_move_Å": 2.3, "lesser_sites_passed": 2}, {"top_eV": 2.94, "neighbours_at_the_top_Å": "O 1.80, O 2.38, O 2.50, O 2.80", "next_site_eV": 2.07, "neighbours_there_Å": "O 1.83, O 2.50, O 2.58, O 2.63, O 2.78, O 2.93, O 2.94", "guest_moves_Å": 5.0, "film's_largest_move_Å": 5.3, "lesser_sites_passed": 4}, {"top_eV": 2.99, "neighbours_at_the_top_Å": "O 1.82, O 2.41, O 2.41, O 2.75, H 2.78", "next_site_eV": 2.3, "neighbours_there_Å": "O 1.83, O 2.45, O 2.53, O 2.66, O 2.66, O 2.86, O 2.97", "guest_moves_Å": 3.6, "film's_largest_move_Å": 2.4}, {"top_eV": 2.74, "neighbours_at_the_top_Å": "O 1.86, O 2.44, O 2.52, O 2.52, H 2.65, H 2.77, O 2.90, O 3.10", "next_site_eV": 0.81, "neighbours_there_Å": "O 2.02, O 2.32, C 2.36, O 2.44, O 2.56, O 2.84", "guest_moves_Å": 2.7, "film's_largest_move_Å": 3.7, "lesser_sites_passed": 1}], "film's_bonds_changed_at_the_end": {"broken": {"Si–C": 1, "Si–O": 1}, "made": {"Si–Si": 1, "C–H": 1}}, "lasting_change_in_the_film_eV": 3.33}}, "cell 2": {"search": "5 paths that a learned potential proposed, 296 pulls (24 of them drawing together atoms of the film that had lost a bond) and 9 bands met 161 sites and 32 converged saddles, in 15,019 force calls, of which the last 7,248 gained little or nothing.", "barrier_eV": {"r²SCAN": 2.83, "r²SCAN+rVV10": 2.78, "PBEsol": 2.68, "HSE06": 2.93, "DD-PBE0": 2.97}, "r²SCAN": {"lowest_site": {"film's_bonds_changed": {"broken": {"C–H": 1}}, "neighbours_Å": "H 1.94, C 2.37, O 2.38, O 2.43, O 2.50", "guest's_Bader_charge_e": 2.12, "cell's_moment_μB": 0, "highest_filled_level": {"over_the_film's_valence_edge_eV": -0.18, "share_on_the_guest": 0.14}, "lowest_empty_level": {"over_the_film's_valence_edge_eV": 4.16, "share_on_the_guest": 0.48}, "film's_strain_energy_eV": 5.6, "atoms_within_3.6_Å_of_the_guest_xyz": "H -1.10 1.60 0.03; C 2.14 0.73 -0.71; O 0.83 -0.76 2.10; O -0.59 -0.41 -2.32; O -1.79 -1.67 -0.52; H 2.26 1.49 0.09; H 1.65 -2.47 -0.40; Si -1.93 -1.40 -2.16; C 2.45 -2.17 0.30; Si 1.74 -2.18 1.99; Si 3.35 -0.64 -0.42; O -0.59 0.98 3.26; H -2.80 1.50 1.44"}, "highest_top": {"distance_from_the_lowest_site_Å": 6.2, "film's_bonds_changed_since_then": {"broken": {"C–H": 1}, "made": {"C–H": 1}}, "neighbours_Å": "H 1.89, O 2.21, O 2.29, O 2.36, O 2.38", "guest's_Bader_charge_e": 2.09, "cell's_moment_μB": 0, "lowest_empty_level": {"over_the_film's_valence_edge_eV": 3.57, "share_on_the_guest": 0.62}, "film's_strain_energy_eV": 7.02, "atoms_within_3.6_Å_of_the_guest_xyz": "H -0.44 1.66 -0.80; O 1.47 -0.55 -1.55; O -1.61 0.43 1.57; O 0.75 0.73 2.11; O -2.28 -0.36 -0.61; Si -2.88 0.64 0.55; Si -0.71 1.35 2.62; H 2.56 1.70 -0.11; C 2.99 0.80 0.35; Si 3.02 -0.63 -0.86; Si 0.65 -1.15 -2.93; C -0.88 -0.06 -3.12; H -0.60 0.99 -3.05; Si 2.43 0.55 2.13; Si -2.49 -0.49 -2.28; O 0.20 -2.62 -2.41"}, "hops": [{"top_eV": 2.53, "neighbours_at_the_top_Å": "H 2.01, H 2.19, O 2.36, O 2.47, O 2.49", "next_site_eV": 0.3, "neighbours_there_Å": "H 1.94, O 2.37, C 2.38, O 2.51, O 2.53, O 2.66", "guest_moves_Å": 2.2, "film's_largest_move_Å": 2.7, "lesser_sites_passed": 1}, {"top_eV": 0.91, "neighbours_at_the_top_Å": "H 1.97, O 2.32, C 2.35, H 2.44, O 2.62, O 2.77", "next_site_eV": 0.43, "neighbours_there_Å": "H 1.97, C 2.40, H 2.42, O 2.54, O 2.54, O 2.57, O 2.75, O 3.00", "guest_moves_Å": 2.2, "film's_largest_move_Å": 1.1}, {"top_eV": 2.83, "neighbours_at_the_top_Å": "H 1.89, O 2.21, O 2.29, O 2.36, O 2.38", "next_site_eV": 2.28, "neighbours_there_Å": "H 1.89, O 2.31, O 2.32, O 2.44, O 2.46, O 2.78, O 3.07", "guest_moves_Å": 2.8, "film's_largest_move_Å": 2.6}, {"top_eV": 2.79, "neighbours_at_the_top_Å": "H 1.86, H 2.35, O 2.37, O 2.40, O 2.44, O 2.94, O 3.04", "next_site_eV": 1.73, "neighbours_there_Å": "H 1.92, O 2.35, O 2.42, O 2.50, O 2.59, O 2.70, O 2.77", "guest_moves_Å": 0.5, "film's_largest_move_Å": 4.1, "lesser_sites_passed": 1}, {"top_eV": 2.29, "neighbours_at_the_top_Å": "H 1.94, H 2.28, O 2.37, O 2.38, O 2.50, O 2.60", "next_site_eV": 2.09, "neighbours_there_Å": "H 1.93, O 2.34, H 2.41, O 2.42, O 2.42, O 2.46", "guest_moves_Å": 2.3, "film's_largest_move_Å": 1.7, "lesser_sites_passed": 1}, {"top_eV": 2.81, "neighbours_at_the_top_Å": "H 1.95, O 2.36, H 2.38, O 2.47, O 2.62, O 2.88", "next_site_eV": 1.8, "neighbours_there_Å": "H 1.95, H 2.17, O 2.26, C 2.56, O 2.60, O 3.09", "guest_moves_Å": 2.0, "film's_largest_move_Å": 2.6, "lesser_sites_passed": 1}], "film's_bonds_changed_at_the_end": {"broken": {"C–H": 1}, "made": {"C–H": 1}}, "lasting_change_in_the_film_eV": 0.0}}, "cell 3": {"search": "5 paths that a learned potential proposed, 854 pulls (95 of them drawing together atoms of the film that had lost a bond) and 27 bands met 294 sites and 72 converged saddles, in 36,633 force calls, of which the last 4,395 gained little or nothing.", "barrier_eV": {"r²SCAN": 3.96, "r²SCAN+rVV10": 3.91, "PBEsol": 3.47, "HSE06": 4.03, "DD-PBE0": 4.38}, "r²SCAN": {"lowest_site": {"film's_bonds_changed": {"broken": {"Si–O": 1, "C–H": 1}, "made": {"Si–H": 1}}, "neighbours_Å": "O 2.03, C 2.36, O 2.41, O 2.46, O 2.59, O 2.66", "guest's_Bader_charge_e": 2.24, "cell's_moment_μB": 0, "highest_filled_level": {"over_the_film's_valence_edge_eV": 0.06, "share_on_the_guest": 0.1}, "film's_strain_energy_eV": 7.79, "atoms_within_3.6_Å_of_the_guest_xyz": "O 0.12 1.94 0.58; C -1.18 -0.74 1.91; O 0.15 -0.71 -2.30; O 2.01 0.54 -1.31; O -2.07 0.10 -1.55; O 1.31 -1.84 1.41; H -1.21 0.22 2.45; Si 0.04 -1.88 2.55; Si 1.64 -0.13 -2.79; Si -1.39 -0.63 -2.88; O 3.12 1.23 0.89; Si -0.17 3.51 0.55"}, "highest_top": {"distance_from_the_lowest_site_Å": 7.1, "film's_bonds_changed_since_then": {"broken": {"Si–O": 2, "Si–H": 1}, "made": {"Si–Si": 1, "Si–O": 2, "C–H": 1}}, "neighbours_Å": "O 1.97, O 2.39, O 2.58, O 2.62, O 2.69, O 2.75, O 2.93", "guest's_Bader_charge_e": 2.24, "cell's_moment_μB": 0, "lowest_empty_level": {"over_the_film's_valence_edge_eV": 3.68, "share_on_the_guest": 0.57}, "film's_strain_energy_eV": 11.04, "atoms_within_3.6_Å_of_the_guest_xyz": "O -1.12 -0.79 1.41; O -1.41 1.91 -0.27; O 0.70 -0.04 -2.48; O 0.89 2.44 0.25; O -2.65 -0.29 -0.30; O 2.65 -0.50 0.56; O 1.77 -1.96 -1.27; Si -2.56 1.03 -1.14; O -1.78 0.66 -2.51; O 1.44 -2.65 1.23; Si 2.52 -2.10 0.17; Si -2.68 -1.45 1.21; Si -0.61 3.20 0.37; Si 2.11 -0.93 -2.53"}, "hops": [{"top_eV": 3.58, "top_is": "the highest point of a pull or a band, as no saddle converged", "neighbours_at_the_top_Å": "H 1.89, C 2.32, O 2.38, O 2.48, O 2.64, O 2.76", "next_site_eV": 1.72, "neighbours_there_Å": "H 1.89, C 2.33, O 2.42, O 2.42, O 2.44, O 2.50", "guest_moves_Å": 0.4, "film's_largest_move_Å": 4.5, "lesser_sites_passed": 5}, {"top_eV": 3.4, "neighbours_at_the_top_Å": "C 2.13, O 2.43, O 2.50, O 2.56, O 2.59, O 2.61, O 2.74, O 2.90", "next_site_eV": 0.66, "neighbours_there_Å": "O 2.08, C 2.38, O 2.42, O 2.44, O 2.46, O 2.85, O 3.06, O 3.15", "guest_moves_Å": 1.7, "film's_largest_move_Å": 5.4, "lesser_sites_passed": 4}, {"top_eV": 3.33, "neighbours_at_the_top_Å": "O 2.07, O 2.32, C 2.40, O 2.48, O 2.51, O 2.77, O 2.84", "next_site_eV": 2.16, "neighbours_there_Å": "O 2.04, O 2.26, O 2.33, H 2.41, O 2.57, O 2.63, O 3.06", "guest_moves_Å": 1.0, "film's_largest_move_Å": 2.4}, {"top_eV": 3.96, "neighbours_at_the_top_Å": "O 1.97, O 2.39, O 2.58, O 2.62, O 2.69, O 2.75, O 2.93", "next_site_eV": 2.72, "neighbours_there_Å": "O 1.99, O 2.06, O 2.47, O 2.50, O 2.64", "guest_moves_Å": 7.5, "film's_largest_move_Å": 6.4, "lesser_sites_passed": 10}, {"top_eV": 3.89, "top_is": "a site with next to no barrier beside it", "neighbours_at_the_top_Å": "O 1.92, O 2.27, O 2.28, O 2.50, H 2.66, O 2.74, O 3.10", "next_site_eV": 2.04, "neighbours_there_Å": "O 2.05, O 2.07, O 2.46, O 2.52, O 2.52, O 2.71", "guest_moves_Å": 2.1, "film's_largest_move_Å": 2.3, "lesser_sites_passed": 1}, {"top_eV": 3.81, "neighbours_at_the_top_Å": "O 1.97, O 2.37, O 2.40, O 2.58, O 2.59, O 2.82", "next_site_eV": 3.52, "neighbours_there_Å": "O 1.92, O 2.37, O 2.40, O 2.45, O 2.62, O 2.66", "guest_moves_Å": 2.2, "film's_largest_move_Å": 1.4}], "film's_bonds_changed_at_the_end": {"broken": {"Si–O": 2, "Si–H": 1}, "made": {"Si–Si": 1, "Si–O": 2, "C–H": 1}}, "lasting_change_in_the_film_eV": 1.88}}}, "doubts": ["Some of these results are doubtful; see the notes after them."], "notes_on_the_results": {"doubts": ["In cell 1 the guest leaves the film damaged, so a lower way probably exists, which may be a collective one.", "In cell 3 the guest leaves the film damaged, so a lower way probably exists, which may be a collective one."]}, "run_times": ["further relaxations at one charge, in r²SCAN at the searches' cutoff, in our DFT code, 3 runs (129 atoms): 1,865 to 4,263 s each on 8 vCPUs (AMD EPYC, Intel Xeon).", "a stretch of the search for hops, in r²SCAN at the searches' cutoff, in our DFT code, 15 runs (129 atoms): 5 to 8,765 s each on 16 vCPUs (AMD EPYC, AMD EPYC 9755, Intel Xeon, Intel Xeon 6975P-C).", "searches for saddles and their ends with a learned potential, and not DFT, 6 runs (129 atoms): 628 to 841 s each on one shared H100.", "saddles from proposed paths, in r²SCAN at the searches' cutoff, in our DFT code, 3 runs (129 atoms): 2,590 to 7,644 s each on 8 vCPUs (AMD EPYC, Intel Xeon).", "single points in r²SCAN, with the search for lower states, in our DFT code, 11 runs (128 to 129 atoms): 79 to 1,236 s each on 8 vCPUs (AMD EPYC 9755, Intel Xeon, Intel Xeon 6975P-C).", "single points in r²SCAN, then r²SCAN+rVV10, then PBEsol, with the search for lower states, in our DFT code, 9 runs (129 atoms): 151 to 426 s each on 8 vCPUs (AMD EPYC 9755, Intel Xeon).", "single points in HSE06, then DD-PBE0, with the search for lower states, in our DFT code, 9 runs (129 atoms): 28 to 41 s each on one H100.", "relaxations of the film with the guest taken out, in r²SCAN at the searches' cutoff, in our DFT code, 3 runs (128 atoms): 307 to 350 s each on 4 vCPUs (AMD EPYC 9755).", "bands that could complete a lower chain, in r²SCAN at the searches' cutoff, in our DFT code (129 atoms): 52 s on one H100.", "a stretch of the search for hops, in r²SCAN at the searches' cutoff, in our DFT code (129 atoms): 493 s on one H100."]}